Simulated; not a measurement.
{"formula": "Ag6F5", "space_group": "C2/m", "property": "electric field gradients and quadrupole couplings", "method": {"name": "r²SCAN", "program": "dft", "known_error": "In our tests on 74 crystals, 83 quadrupole couplings of various elements lay typically 10% from the measured ones, and within 25% four times in five, though small ones can be far off."}, "notes": ["The gradients are for atoms at rest. Vzz is the tensor's principal value of largest size. A site's number counts its element's sites in the structure's order."], "caution": "Some of these results are doubtful; see the notes after them.", "values": {"sites": {"Ag1": {"Vzz_1e21_V_per_m2": 3.77, "asymmetry": 0.07, "Vzz_axis": "at 78° to its shortest bond (to F)"}, "Ag2": {"Vzz_1e21_V_per_m2": -3.59, "asymmetry": 0.69, "Vzz_axis": "at 30° to its shortest bond (to F)"}, "F1": {"Vzz_1e21_V_per_m2": 6.2, "asymmetry": 0.24}, "F2": {"Vzz_1e21_V_per_m2": -1.96, "asymmetry": 0.8}, "F3": {"Vzz_1e21_V_per_m2": -3.9, "asymmetry": 0.88}}}, "structure": {"cell": {"a": 5.94, "b": 10.258, "c": 5.503, "beta": 109.35}, "sites": [["Ag", "4i", 0.2992, 0, 0.7537], ["Ag", "8j", 0.2059, 0.3593, 0.715], ["F", "2a", 0, 0, 0], ["F", "4g", 0, 0.2906, 0], ["F", "4h", 0, 0.1541, 0.5]], "relaxed_in": "r²SCAN", "starting_structure": "a calculated one from the Alexandria database"}, "ground_state": {"method": "r²SCAN", "program": "dft", "energy_above_hull_meV_per_atom": 19, "magnetic_order": "none"}, "notes_on_the_results": {"notes": ["By Löwdin's projections, Ag1's d orbitals hold 9.91 electrons, and dxy + dx²−y² − (dxz + dyz)/2 − dz² is +0.02, with z along the axis of Vzz; Ag2's d orbitals hold 9.89 electrons, and dxy + dx²−y² − (dxz + dyz)/2 − dz² is −0.01, with z along the axis of Vzz. These counts move charge from anions to cations, so they compare only between sites with like neighbours, and to about 0.03 electron. A positive imbalance makes Vzz more positive, but uneven p orbitals, which aren't counted, often outweigh it.", "At F1, F2 and F3, a coarser mesh of k-points may change the gradient by up to a quarter, or by 0.04 × 10²¹ V/m² where it is small.", "Where the asymmetry is near 1, Vzz's sign and axis say little."]}, "run_times": {"this_property": ["r²SCAN single point with electric field gradients, 2 runs (11 atoms): 11 s (600 k-points) and 22 s (1,452 k-points) on 16 vCPUs (AMD EPYC).", "r²SCAN single point (11 atoms, 600 k-points): 20 s on 16 vCPUs (AMD EPYC).", "Together these used 14 vCPU-minutes."]}}